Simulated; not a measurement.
{"formula": "CoGeTe", "space_group": "Pbca", "property": "doping limits", "method": {"name": "r²SCAN supercells of the charged native defects, at one k-point, corrected for their size, and set against HSE06's band edges", "program": "VASP 6.6.1, with our DFT code for the band edges and the permittivity, and pydefect 0.10.1 for the correction", "known_error": "Where two crystals' limits differed by 0.75 eV or more, the one with the lower value had reached the higher measured carrier density in 26 of 26 p-type pairs, mostly against three oxides, and 36 of 47 n-type ones, and in wide gaps the limits can be too hopeful by 0.7 eV or more."}, "notes": ["A limit is the Fermi level at which the first of these native defects costs nothing, and says nothing of whether a dopant dissolves or is shallow."], "caution": "The crystal's structure or ground state is in some doubt; see the notes after the results.", "values": {"host_band_gap_eV": 0.79, "p_type_limit_above_valence_band_eV": -0.01, "n_type_limit_below_conduction_band_eV": -0.24, "growth_for_these_limits": "the only one that competing phases leave"}, "structure": {"cell": {"a": 6.168, "b": 6.208, "c": 11.128}, "sites": [["Co", "8c", 0, 0.1105, 0.1108], ["Ge", "8c", 0.1631, 0.2256, 0.9315], ["Te", "8c", 0.1184, 0.0093, 0.6755]], "relaxed_in": "r²SCAN", "starting_structure": "a calculated one from the Materials Project"}, "ground_state": {"method": "r²SCAN", "program": "our DFT code", "energy_above_hull_meV_per_atom": 18, "magnetic_order": "none"}, "notes_on_the_results": {"notes": ["The limits are from vacancies of Co, Ge and Te; interstitial Co, Ge and Te; the antisites Co on Ge, Co on Te, Ge on Co, Ge on Te, Te on Co and Te on Ge. Net charges are in brackets, with any spin. The elements' usual charges are no guide here, so each is taken with its electrons paired at growing charges of both signs, up to one that is too great for it, and beyond 4 only as far as its ions' full charges lead. Unpaired electrons are tried where one of those states has a level for them. A listed state needn't be the defect's stable one anywhere in the gap, and at a high charge may include carriers that the host traps beside it. High spins are tried on an added Co atom, but seldom on those around a defect. A defect that rebuilds its bonds in a way that wasn't calculated may cost less, which would make a limit too hopeful. The supercell has 96 atoms, and its images lie 12.4 Å apart. There, at one mean-value k-point, away from Γ, VASP relaxed 164 defect structures with PBEsol, and then, with r²SCAN, each defect's best at each charge that it held. A relaxation stops, often at its first step in the second functional, once it is predicted to gain under 4 meV more in the first or 8 meV in the second, and that gain is counted. One that runs out of steps may have up to 50 meV left. The size correction (after Kumagai and Oba) uses a static permittivity of 31 to 33 by axis, from our DFT code's perturbation theory with r²SCAN. That functional gives this crystal a direct gap of only 0.34 eV, so the permittivity is a rough one, from a coarse k-mesh that avoids the points of high symmetry.", "Aligned by the mean electrostatic potential, HSE06's valence-band top lies 0.23 eV below r²SCAN's, and its conduction-band bottom 0.33 eV above r²SCAN's, whose gap is 0.23 eV with the supercell's settings. These values leave out spin–orbit coupling, which hardly changes the ground state's gap. HSE06 may make the gap of a non-magnetic compound of Co far too wide, as it does that of pyrite, FeS₂, by over 1 eV, and the limits then too deep. The chemical potentials are bounded by the crystal's competing phases, calculated in our DFT code with r²SCAN at 0 K. Any lower form of its own formula is ignored. These energies put the crystal 18 meV per atom above its competing phases of other formulas, which is within the functional's error, so it is taken as level with them, which narrows the chemical potentials' range or fixes them.", "p-type limit: −0.01 eV, counted from the valence-band top into the gap, and so inside the band. Only with the Fermi level there would Te on Ge (2+) cost nothing. By HSE06's edges that is too near the edge to tell whether p-type doping is hindered. This is with chemical potentials, counted from the elements at 0 K, of −0.08 eV for Co, −0.13 eV for Ge and −0.21 eV for Te, in equilibrium with solid CoGe (structure by analogy), solid CoTe₂ from the Materials Project and solid Co₂Ge₃Te₃ from the Materials Project. The limit depends on how stable solid CoGe really is, for which only a predicted structure was used.", "In that growth, with the Fermi level at the valence-band top, the formation energies, in the order in which the donors would pin it, are 0.02 eV for Te on Ge (2+), 1.06 eV for interstitial Co (3+), 1.19 eV for Ge on Co (3+), 0.98 eV for interstitial Co (2+, spin 1/2), 2.11 eV for interstitial Ge (4+), 2.33 eV for Te on Co (4+, spin 1/2), 1.38 eV for Ge on Co (2+, spin 1/2), 2.37 eV for interstitial Ge (3+, spin 1/2), 2.40 eV for Te on Co (3+), 4.12 eV for interstitial Te (5+, spin 1/2), 4.07 eV for interstitial Te (4+, spin 1), 1.29 eV for interstitial Co (+), 2.60 eV for Te on Co (2+, spin 1/2), 2.71 eV for the Te vacancy (2+), 4.21 eV for interstitial Te (3+, spin 1/2), 1.55 eV for the Co vacancy (+), 3.38 eV for interstitial Ge (2+), 3.44 eV for the Ge vacancy (2+), 2.11 eV for Co on Ge (+, spin 2), 2.27 eV for the Te vacancy (+, spin 1/2), 2.43 eV for Ge on Co (+), 2.92 eV for Co on Te (+, spin 1), 6.28 eV for interstitial Te (2+) and 3.60 eV for Te on Co (+). Where a defect costs more at a greater charge, by these energies it never takes that charge with the Fermi level in the gap. Te on Ge (2+) has 3 Co at 2.38 to 2.43 Å and 1 Te at 2.84 Å, where Ge had 3 Co at 2.36 Å and 1 Te at 2.75 Å.", "n-type limit: −0.24 eV, counted from the conduction-band bottom into the gap, and so inside the band. Only with the Fermi level there would Ge on Te (2−) cost nothing. By HSE06's edges that is too near the edge to tell whether n-type doping is hindered. This is in the same growth. The limit depends on how stable solid CoGe really is, for which only a predicted structure was used.", "In that growth, with the Fermi level at the conduction-band bottom, the formation energies, in the order in which the acceptors would pin it, are 0.49 eV for Ge on Te (2−), 1.59 eV for the Ge vacancy (2−, spin 1), 2.48 eV for the Ge vacancy (3−, spin 1/2), 0.84 eV for Ge on Te (−, spin 1/2), 3.66 eV for Co on Ge (3−), 2.61 eV for Co on Te (2−, spin 1/2), 3.10 eV for the Te vacancy (2−), 1.59 eV for the Ge vacancy (−, spin 3/2), 1.95 eV for Co on Ge (−, spin 2), 2.21 eV for the Co vacancy (−), 2.74 eV for Co on Te (−, spin 1) and 3.06 eV for the Te vacancy (−, spin 1/2). Where a defect costs more at a greater charge, by these energies it never takes that charge with the Fermi level in the gap. Ge on Te (2−) has 3 Co at 2.53 to 2.59 Å and 2 Ge at 2.58 to 3.07 Å, where Te had 3 Co at 2.57 to 2.60 Å and 2 Ge at 2.75 to 3.16 Å.", "The Co vacancy (3+), the Co vacancy (2+), the Ge vacancy (4+), the Ge vacancy (+), the Ge vacancy (3+), the Te vacancy (4+), the Te vacancy (3+), Co on Ge (3+), Co on Ge (2+), Ge on Te (2+), Ge on Te (+), Te on Ge (4+) and Te on Ge (3+) are left out, since each doesn't hold that charge here, and takes electrons from the valence band or from distant atoms. The Co vacancy (3−), the Co vacancy (2−), the Ge vacancy (4−), the Te vacancy (4−), the Te vacancy (3−), interstitial Co (−), interstitial Ge (2−), interstitial Ge (−), interstitial Te (2−), interstitial Te (−), Co on Ge (2−), Co on Te (3−), Ge on Co (−), Ge on Te (4−), Ge on Te (3−), Te on Co (−), Te on Ge (2−) and Te on Ge (−) are left out, since each doesn't hold that charge here, and gives electrons to the conduction band or to distant atoms. Whether a defect holds a charge was tested only in PBEsol or r²SCAN, so a state that is left out might be held with the Fermi level between r²SCAN's band edge and HSE06's. Both limits lie beyond r²SCAN's own band edges, so such a state could pin the Fermi level sooner. One of the runs for each of interstitial Te (2+) and interstitial Te (4+, spin 1) gave no usable energy, so a cheaper form may have been missed. A hole or an electron in a wide orbital that is made of a band's own states is taken to move with that band's edge from r²SCAN to HSE06. The formation energies above include that change, which is 0.93 eV for the Ge vacancy (2+), 0.47 eV for the Te vacancy (2+), 0.65 eV for interstitial Ge (2+), 0.65 eV for interstitial Te (2+), 0.23 eV for Co on Te (+, spin 1), 0.65 eV for Ge on Co (+), 0.65 eV for Te on Co (+), 0.65 eV for the Co vacancy (−), 0.65 eV for the Ge vacancy (3−, spin 1/2), 0.65 eV for the Te vacancy (2−), 0.65 eV for the Te vacancy (−, spin 1/2) and 0.65 eV for Co on Ge (3−).", "The remaining notes are on the crystal's structure and ground state.", "The ground state's band edges weren't searched for again with spin–orbit coupling, so its gap with that may be too wide.", "In r²SCAN, a gap as narrow as this crystal's is often half the real one, or less."]}, "run_times": {"this_property": ["Our DFT code, r²SCAN single point (24 atoms, 24 k-points): 14 s on 4 vCPUs (AMD EPYC).", "Our DFT code, HSE06 single point with band energies, 3 runs (24 atoms, 54 k-points): from 6.4 min (bands at 4 k-points) to 9.2 min (bands at 10 k-points) on 32 vCPUs (AMD EPYC), summing to 24 min.", "Our DFT code, HSE06 single point (24 atoms, 54 k-points): 3.9 min on 32 vCPUs (AMD EPYC).", "Our DFT code, r²SCAN single point with band energies (24 atoms, 75 k-points, bands at 4 k-points): 10 s on 16 vCPUs (AMD EPYC).", "Our DFT code, r²SCAN DFPT permittivity and Born charges with their ground state (24 atoms, 18 k-points): 14 min on 16 vCPUs (AMD EPYC).", "Our DFT code, r²SCAN DFPT Γ-point phonons with their ground state (24 atoms, 18 k-points): 1.7 h on 16 vCPUs (AMD EPYC).", "pydefect, finite-size charge corrections, 210 runs: 2 to 5 s each on 4 vCPUs, summing to 9.5 min.", "Its runs, timed or not, include those on the perfect crystal, and any on an element, but not those behind its hull of competing phases."]}}